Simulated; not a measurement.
{"formula": "Pt2SnSe6", "space_group": "C2/m", "property": "large polarons", "method": {"name": "r²SCAN+rVV10, by Fröhlich's model and Feynman's solution of it, from the band masses, the Born charges and the vibrations at Γ, with the response to a field in r²SCAN", "program": "dft", "known_error": "In our tests on six simple semiconductors and halides, the electrons' coupling lay within 20% of the value that follows from measurements in five (listed by Devreese, arXiv:cond-mat/0004497) and was half of it in CuCl (whose measured phonon we took from memory), and holes, edges of d or f bands and compounds of Pb, Bi or Po weren't tested."}, "notes": ["Spin–orbit coupling is left out. Where an edge is made of the levels of Pt or Sn or Se, other than s levels, it can change that carrier's mass severalfold, and the other values change with the mass.", "Masses are in electron masses, at the polar phonons' energy from each band edge, and α is the Fröhlich coupling. The model leaves out short-range forces, which can trap a carrier whatever its α.", "Here k is in the reciprocal vectors of the cell that is given."], "caution": "Some of these results are doubtful; see the notes after them.", "structure": {"cell": {"a": 11.86, "b": 3.745, "c": 10.378, "beta": 113.6}, "sites": [["Pt", "4i", 0.3312, 0, 0.6642], ["Sn", "2a", 0, 0, 0], ["Se", "4i", 0.0136, 0, 0.2655], ["Se", "4i", 0.3229, 0, 0.4195], ["Se", "4i", 0.3217, 0, 0.9018]], "relaxed_in": "r²SCAN+rVV10", "starting_structure": "a guess, made by putting other elements into another crystal's structure, and relaxing or resizing it with learned potentials"}, "values": {"electron_frohlich_coupling": 0.249, "electron_polaron_binding_meV": 4.9, "electron_polaron_mass_m_e": 0.44, "hole_frohlich_coupling": 0.381, "hole_polaron_binding_meV": 7.7, "hole_polaron_mass_m_e": 0.62, "mean_longitudinal_polar_phonon_meV": 20}, "ground_state": {"method": "r²SCAN+rVV10", "program": "dft", "energy_above_hull_meV_per_atom": 1, "magnetic_order": "none"}, "notes_on_the_results": {"notes": ["ε∞ is 12.59 and ε₀ is 15.6, and 1/ε∞ − 1/ε₀, as a mean over directions, is 0.0142. The longitudinal polar modes that screen most lie between 9 and 29 meV. One mean stands for them only roughly.", "Electrons, at a point near k = (0, 0.3, 0): the conductivity mass is 0.42, and α uses ⟨√m⟩² = 0.43. Summed over the polar modes, α is 0.25, and with a mean phonon of 20 meV the length √(ħ/2mω) is 21.2 Å. The polaron is bound by 4.9 meV, and its mass is 0.44. Another valley at a point near k = (1, 0.31, 0), 0.13 eV further from the gap, is left out.", "Holes, at Γ: the conductivity mass is 0.55, and α uses ⟨√m⟩² = 0.91. Summed over the polar modes, α is 0.38, and with a mean phonon of 20 meV the length √(ħ/2mω) is 14.4 Å. The polaron is bound by 7.7 meV, and its mass is 0.62. With the band's anisotropy, the coupling is taken to add to the polaron's mass as α = 0.64 would in a round band. By direction and band, the masses run from about 0.18 to 3.6 or more, so one mass stands for them only roughly.", "With so narrow a calculated gap, ε∞ and a light band's mass can be far off, and the polarons' values with them.", "The remaining notes are on the crystal's structure and ground state.", "At its size, the gap in r²SCAN+rVV10 is typically 20 to 40% too narrow, by our tests, and can be under half the real one."]}, "run_times": {"this_property": ["r²SCAN+rVV10 finite-difference Γ-point phonons with their ground state (9 atoms, 120 k-points): 87 s on 16 vCPUs (AMD EPYC).", "r²SCAN DFPT permittivity and Born charges with their ground state (9 atoms, 120 k-points, further k-points of its own for the field's response): 74 s on 16 vCPUs (AMD EPYC).", "r²SCAN+rVV10 single point with band energies, 2 runs (9 atoms, 120 k-points): 13 s (bands at 105 k-points) and 14 s (bands at 197 k-points) on 16 vCPUs (AMD EPYC).", "r²SCAN+rVV10 single point with band energies, 4 runs (9 atoms, 120 k-points): from 16 s (bands at 1 k-point) to 20 s (bands at 17 k-points) on 4 vCPUs (AMD EPYC), summing to 70 s.", "Together these used 55 vCPU-minutes."]}}